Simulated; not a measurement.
{"series": "Core levels after a step on bare Mo(110): M(CO)₆ dissociates at its bond to CO", "what_changes": "the central atom M", "about": "These values are gathered from the members' own records, and the series may have further members that aren't given here. A pair of members is compared in the methods that have both. The methods disagree on it if two put it in opposite orders, each by more than any stated margin, and it's otherwise too close to tell if one is within that margin. Signs are counted likewise. A percentage is null where the mean size is within the margin. Agreement between methods doesn't show that they're right.", "quantities": [{"quantity": "O 1s binding energy from the Fermi level, in eV", "methods_and_checks": ["Plane-wave PAW DFT in VASP 6.6.1, as the difference of total energies with and without a core hole, corrected on a surface for the hole's periodic images. Each functional takes the same structure, which r²SCAN+rVV10 in our DFT code relaxed, mostly from a learned potential's proposal. Each element's binding energies are tied to one measured line, so the functionals' agreement on their size shows little, and it's their changes between members that test them. The runs have a frozen core, and on our test molecules r²SCAN's 2p shifts of Al, Si, P and S were on average 6 to 7% larger than all-electron PySCF's, by up to 0.6 eV, and some metals' were off by as large a share or more. A small shift whose initial- and final-state parts nearly cancel can be off by a larger one. A member with unlike atoms of an element gives the sort that its note names. Unless the quantity names an element, that atom can be of another element from one member to the next, as the one that binds comes first. Outside metals each face has its own zero, its vacuum level, so a change of binding energy between faces includes that of their potentials, and spectra wouldn't show it as it stands. Members can differ in their site and coverage, and their own records have the known errors."], "members": [{"member": "Mo", "note": "", "r²SCAN": 531.76, "RPBE": 531.77, "PBEsol": 531.97}, {"member": "W", "note": "1s of O in C5O5W, bonded to C, and to 3 Mo of the surface; its sort is unchecked against measurements", "r²SCAN": 531.74, "RPBE": 531.76, "PBEsol": 531.96}], "agreement": {"margin": 0.1, "all methods": {"on_each_member's_sign": {"agree": 2, "disagree": 0}, "on_each_pair's_order": {"agree": 0, "disagree": 0, "too_close_to_tell": 1}}, "RPBE against r²SCAN": {"on_each_member's_sign": {"agree": 2, "disagree": 0}, "on_each_pair's_order": {"agree": 0, "disagree": 0, "too_close_to_tell": 1}, "mean_difference": 0.015, "mean_absolute_difference_as_percent_of_the_mean_size": 0.0, "mean_absolute_difference_in_changes_between_members_as_percent_of_their_mean_size": null}, "PBEsol against r²SCAN": {"on_each_member's_sign": {"agree": 2, "disagree": 0}, "on_each_pair's_order": {"agree": 0, "disagree": 0, "too_close_to_tell": 1}, "mean_difference": 0.215, "mean_absolute_difference_as_percent_of_the_mean_size": 0.0, "mean_absolute_difference_in_changes_between_members_as_percent_of_their_mean_size": null}}}, {"quantity": "C 1s binding energy from the Fermi level, in eV", "methods_and_checks": ["Plane-wave PAW DFT in VASP 6.6.1, as the difference of total energies with and without a core hole, corrected on a surface for the hole's periodic images. Each functional takes the same structure, which r²SCAN+rVV10 in our DFT code relaxed, mostly from a learned potential's proposal. Each element's binding energies are tied to one measured line, so the functionals' agreement on their size shows little, and it's their changes between members that test them. The runs have a frozen core, and on our test molecules r²SCAN's 2p shifts of Al, Si, P and S were on average 6 to 7% larger than all-electron PySCF's, by up to 0.6 eV, and some metals' were off by as large a share or more. A small shift whose initial- and final-state parts nearly cancel can be off by a larger one. A member with unlike atoms of an element gives the sort that its note names. Unless the quantity names an element, that atom can be of another element from one member to the next, as the one that binds comes first. Outside metals each face has its own zero, its vacuum level, so a change of binding energy between faces includes that of their potentials, and spectra wouldn't show it as it stands. Members can differ in their site and coverage, and their own records have the known errors."], "members": [{"member": "Mo", "note": "", "r²SCAN": 284.57, "RPBE": 284.61, "PBEsol": 284.83}, {"member": "W", "note": "1s of C in CO, bonded to O, and to 3 Mo of the surface; its sort is unchecked against measurements", "r²SCAN": 284.48, "RPBE": 284.51, "PBEsol": 284.74}], "agreement": {"margin": 0.1, "all methods": {"on_each_member's_sign": {"agree": 2, "disagree": 0}, "on_each_pair's_order": {"agree": 0, "disagree": 0, "too_close_to_tell": 1}}, "RPBE against r²SCAN": {"on_each_member's_sign": {"agree": 2, "disagree": 0}, "on_each_pair's_order": {"agree": 0, "disagree": 0, "too_close_to_tell": 1}, "mean_difference": 0.035, "mean_absolute_difference_as_percent_of_the_mean_size": 0.0, "mean_absolute_difference_in_changes_between_members_as_percent_of_their_mean_size": null}, "PBEsol against r²SCAN": {"on_each_member's_sign": {"agree": 2, "disagree": 0}, "on_each_pair's_order": {"agree": 0, "disagree": 0, "too_close_to_tell": 1}, "mean_difference": 0.26, "mean_absolute_difference_as_percent_of_the_mean_size": 0.1, "mean_absolute_difference_in_changes_between_members_as_percent_of_their_mean_size": null}}}, {"quantity": "shift from the substrate's own line, of a surface atom that the species has changed, in eV", "methods_and_checks": ["Plane-wave PAW DFT in VASP 6.6.1, as the difference of total energies with and without a core hole, corrected on a surface for the hole's periodic images. Each functional takes the same structure, which r²SCAN+rVV10 in our DFT code relaxed, mostly from a learned potential's proposal. Each element's binding energies are tied to one measured line, so the functionals' agreement on their size shows little, and it's their changes between members that test them. The runs have a frozen core, and on our test molecules r²SCAN's 2p shifts of Al, Si, P and S were on average 6 to 7% larger than all-electron PySCF's, by up to 0.6 eV, and some metals' were off by as large a share or more. A small shift whose initial- and final-state parts nearly cancel can be off by a larger one. A member with unlike atoms of an element gives the sort that its note names. Unless the quantity names an element, that atom can be of another element from one member to the next, as the one that binds comes first. Outside metals each face has its own zero, its vacuum level, so a change of binding energy between faces includes that of their potentials, and spectra wouldn't show it as it stands. Members can differ in their site and coverage, and their own records have the known errors."], "members": [{"member": "Mo", "note": "3d5/2 of surface Mo bonded to 10 Mo, and to C and O of the species; its sort is unchecked against measurements", "r²SCAN": -0.08, "RPBE": -0.1, "PBEsol": -0.1}, {"member": "W", "note": "3d5/2 of surface Mo bonded to 10 Mo, and to C and O of the species; its sort is unchecked against measurements", "r²SCAN": -0.06, "RPBE": -0.09, "PBEsol": -0.08}], "agreement": {"margin": 0.1, "all methods": {"on_each_member's_sign": {"agree": 0, "disagree": 0, "too_close_to_tell": 2}, "on_each_pair's_order": {"agree": 0, "disagree": 0, "too_close_to_tell": 1}}, "RPBE against r²SCAN": {"on_each_member's_sign": {"agree": 0, "disagree": 0, "too_close_to_tell": 2}, "on_each_pair's_order": {"agree": 0, "disagree": 0, "too_close_to_tell": 1}, "mean_difference": -0.025, "mean_absolute_difference_as_percent_of_the_mean_size": null, "mean_absolute_difference_in_changes_between_members_as_percent_of_their_mean_size": null}, "PBEsol against r²SCAN": {"on_each_member's_sign": {"agree": 0, "disagree": 0, "too_close_to_tell": 2}, "on_each_pair's_order": {"agree": 0, "disagree": 0, "too_close_to_tell": 1}, "mean_difference": -0.02, "mean_absolute_difference_as_percent_of_the_mean_size": null, "mean_absolute_difference_in_changes_between_members_as_percent_of_their_mean_size": null}}}]}